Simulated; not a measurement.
{"formula": "Mn(IO3)2", "space_group": "P2_1", "property": "refractive index and optical absorption", "method": {"name": "r²SCAN by independent particles, moved to HSE06's gap, without excitons, local fields, phonons or spin–orbit coupling", "program": "dft", "known_error": "We have no test on magnets, and in our tests on 54 other crystals with direct gaps over 1.2 eV, it missed the refractive index measured below the gap by 3% on average."}, "notes": ["In a magnet one shift for all transitions is crude, and those within an ion's own shell, which colour many such crystals, are missing. If p, d or f levels of I form a band edge, spin–orbit coupling mixes them, which can brighten a weak or forbidden transition, though not one that parity forbids, and can shrink the spread between polarisations.", "The onsets share the error of HSE06's gap. We have no test on such magnets, and in our tests on 44 magnetic insulators of 3d metals HSE06 missed the measured gap by 0.7 eV on average.", "Coordinates of k are in the reciprocal axes of the conventional cell.", "The remaining notes are on the crystal's structure and ground state.", "r²SCAN can choose the wrong magnetic order, or give one to a crystal that really has none."], "caution": "The crystal's structure or ground state is in some doubt; see the notes after the results.", "structure": {"cell": {"a": 5.62, "b": 5.108, "c": 9.676, "beta": 90.3}, "sites": [["Mn", "2a", 0.233, 0, 0.2445], ["I", "2a", 0.2622, 0.5695, 0.5671], ["I", "2a", 0.268, 0.0857, 0.8992], ["O", "2a", 0.0102, 0.2337, 0.3787], ["O", "2a", 0.0937, 0.2836, 0.7787], ["O", "2a", 0.1542, 0.2139, 0.0616], ["O", "2a", 0.3356, 0.7772, 0.4204], ["O", "2a", 0.4535, 0.7681, 0.1072], ["O", "2a", 0.4635, 0.7237, 0.6914]], "relaxed_in": "r²SCAN", "starting_structure": "a calculated one from the Materials Project"}, "values": {"refractive_index_at_long_wavelengths": 2.02, "electronic_permittivity": 4.06, "refractive_index_at_589_nm": 2.09, "refractive_index_at_589_nm_by_polarisation": {"along b": 1.91, "at 12° from a": 2.16, "at 12° from c": 2.18}, "birefringence_at_long_wavelengths": 0.231, "birefringence_at_589_nm": 0.263, "abbe_number": 18, "onset_of_direct_absorption_at_1_per_μm_eV": 3.47, "onset_above_band_gap_eV": 0.06, "onset_of_direct_absorption_at_10_per_μm_eV": 3.68, "direct_absorption_at_589_nm_per_μm": 0, "efficiency_of_an_ideal_solar_cell_0.5_μm_thick_by_direct_absorption_percent": 1.3}, "ground_state": {"method": "r²SCAN", "program": "dft", "energy_above_hull_meV_per_atom": 75, "magnetic_order": "antiferromagnetic"}, "notes_on_the_results": {"notes": ["Every transition is moved up by 1.38 eV, which makes the least direct gap 3.45 eV, as in HSE06. The band gap in HSE06 is 3.40 eV, and without phonons nothing is absorbed between the two.", "The transition across r²SCAN's least direct gap, at a point near k = (0.37, 0.05, −0.01), is weak: its Kane energy 2|p|²/m is 0.08 eV, as a mean over polarisations. No transition at that point up to 3.0 eV higher has a mean Kane energy of 1 eV.", "Some polarisation reaches 1 per μm at 3.45 eV, and at 3.57 eV all of them do, a spread of 0.12 eV. The first polarisation lies at 13° from c and the last along b, 90° apart.", "Up to 10 eV, the mean ε₂, smoothed, has peaks of 2.2 at 3.9 eV, 1.9 at 5.1 eV and 4.8 at 7.4 eV.", "The remaining notes are on the crystal's structure and ground state.", "Learned potentials relaxed some other structures of this formula and put them higher, and DFT didn't calculate them, so one may still be lower.", "Without a U, the gap in r²SCAN of a compound with moments on an open d shell can be several times too narrow."]}, "run_times": {"this_property": ["HSE06 single point with band energies (18 atoms, 32 k-points, bands at 10 k-points, spin-polarised): 1.8 min on 16 vCPUs (AMD EPYC).", "r²SCAN single point with independent-particle optics, 2 runs (18 atoms, 144 k-points, spin-polarised): 2.2 min (1 k-point for the optics, 37 empty bands) and 23 min (68 empty bands) on 16 vCPUs (AMD EPYC).", "Together these used 7.1 vCPU-hours."]}}